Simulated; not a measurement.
{"property": "binding of a point defect to a dislocation", "host": "GaN", "host_structure": "wurtzite", "dislocation": "threading edge (a-type) dislocation", "burgers_vector": "1/3⟨11-20⟩, 3.18 Å long", "line": "[0001]", "glide_plane": "{1-100}", "form": "5/7 ring (rings as seen along the line)", "defect": "N vacancy", "series": ["Substitutes for N, and its vacancy, at the threading edge (a-type) dislocation (5/7 ring) in GaN, by defect", "N vacancy at the dislocations of GaN, by dislocation"], "definition": "The defect's energy in the perfect crystal less that at its best place found at the core, each over the same cell without it, so that a positive value means attraction. The defect is defined by the atoms added and removed, and may take any shape. The main value has the Fermi level 51% of the way up each method's own gap, which is about as near to the middle as the clean cores stay neutral in HSE06, and on each side the charge that HSE06 makes stable there, among those found. The cores' own bands keep their filling.", "cell": "A periodic cell of 680 atoms, 10.4 Å long along the line, has two straight dislocations of opposite sign. Each lies 17 Å from the nearest other, and the cell was strained to cancel its mean stress, except along the line. One dislocation takes the defect.", "method": "Plane-wave PAW DFT in our DFT code, at 0 K, with no vibrations or spin–orbit coupling. Every run has a cutoff of 330 eV (the middle of its fade, and below the program's default for many elements) and Gaussian smearing of 0.01 eV. r²SCAN relaxed the structures, at its own lattice. The values in HSE06 and a dielectric-dependent r²SCAN hybrid (18.4% exact exchange, which is 1/ε∞ in r²SCAN) are single points on those. Each supercell's energy follows our DFT code's search for lower electronic states, magnetic ones included. The reference is a perfect supercell of 672 atoms with the same length along the line. Forces are under 0.02 eV/Å, at the k-point (¼, ¼, ¼). Charged cells have Kumagai and Oba's correction, with r²SCAN's static permittivity (a mean of 9.9), and the two cells are aligned by the potential at the atoms farthest from the cores. A charge counts only where our own test finds its carriers bound to the defect, and not spread through the cell or along a core. A carrier that only a hybrid's own relaxation would trap is missed.", "search": "At the core the learned potential PET-MAD made 60 relaxations, from unlike sites and from random leaps. At each charge of the main search another learned potential relaxed 40 starts. In 72 more in all, a neighbour had filled the vacancy. DFT relaxed 13 structures: the lowest of those and some sites picked for their strain or bonding, and at other charges its own lowest and some with a bond opened. The perfect crystal was searched likewise, with 4 in DFT.", "known_errors": "This kind of calculation missed its small check against measurements. In Si, r²SCAN binds neutral O 44% and neutral B 90% more strongly than measured, and neutral Au 53% more weakly, though measurements average over sites. A weaker check of sites, mostly against images of nitride alloys, passed with 9 of 10: in eight cases in GaN, AlN and diamond (four from one experiment) r²SCAN puts the solute on the observed side of the core, as its size alone would, and in GaN it picks the dislocation that gathers more Al, but not the one that gathers more Mg. Binding energies in other hosts, and the charge levels, are unchecked. In 15 repeats, a cell with 1.8 times the atoms changed r²SCAN's binding by 0.025 eV (3%) on average, and by up to 0.08 eV (20%) for a charged dopant in GaAs. In 5, a longer line changed it by 0.016 eV (1%) on average. In 29 random cases, two searches from different seeds, one twice as wide and neither with exchanges of atoms, gave main values within 0.05 eV in 25. For a vacancy and an interstitial in SiC they differed by 0.6 and 0.7 eV (19 and 66%). In 6 cases the energy at some charge differed by over 0.1 eV, so the other charges and the levels are less sure. On 67 bindings in 14 semiconductors, r²SCAN in VASP differed by 0.024 eV (2%) on average, and at most by 0.18 eV (43%), for Cu in InP. That leaves out five in which VASP ended in another spin state, and those in which it gave no value. In 58 tests of r²SCAN, PBEsol and RPBE on small cells, these settings gave forces within 0.5% of those at 600 eV with the default cores.", "charge": {"at_the_core": 1, "in_the_perfect_crystal": 1}, "binding_energy_eV": {"r²SCAN": 2.68, "HSE06": 2.58, "dielectric-dependent r²SCAN hybrid": 2.75}, "agreement": "All find attraction. They span 0.17 eV, or 6% of their mean size.", "by_charge": {"+3": {"r²SCAN at the core": "changes the other dislocation's bonds, probably by passing carriers to it", "r²SCAN in the perfect crystal": "4 Ga at 2.37–2.39 Å from the defect's middle, 0.0 μB, and metastable, as freeing carriers to a band gains 0.22 eV"}, "+2": {"r²SCAN at the core": "not calculated", "r²SCAN in the perfect crystal": "4 Ga at 2.14–2.18 Å from the defect's middle, 1.0 μB, and metastable, as freeing carriers to a band gains 0.13 eV"}, "+1": {"r²SCAN at the core": "3 Ga + 1 N at 1.45–2.11 Å from the defect's middle, 0.0 μB", "r²SCAN in the perfect crystal": "4 Ga at 1.96–1.98 Å from the defect's middle, 0.0 μB", "binding_eV": {"r²SCAN": 2.68, "HSE06": 2.58}}, "0": {"r²SCAN at the core": "3 Ga + 1 N at 1.73–1.98 Å from the defect's middle, 1.0 μB", "r²SCAN in the perfect crystal": "4 Ga at 1.86–1.91 Å from the defect's middle, 1.0 μB, and metastable, as freeing carriers to a band gains 0.07 eV"}, "−1": {"r²SCAN at the core": "3 Ga + 1 N at 1.76–2.06 Å from the defect's middle, 0.0 μB", "r²SCAN in the perfect crystal": "not calculated"}, "−3": {"r²SCAN at the core": "leaves electrons in a band", "r²SCAN in the perfect crystal": "not calculated"}}, "charge_levels": {"about": "Transitions between the charges that count, in eV above the perfect crystal's valence edge, so with no shallow, hydrogen-like ones. HSE06 has only the charges that r²SCAN makes stable in or near its gap, at the core or in the crystal. The core's are given only within the window in which the clean core stays neutral, as judged by the clean array's bands and by opening a bond to trap two carriers, with like trials of one.", "r²SCAN": {"crystal's_gap": 2.37, "in_the_perfect_crystal": "none found", "window": [1.14, 1.99], "at_the_core": {"+1/0": 1.32, "0/−1": 1.54}, "binding_eV_with_the_Fermi_level_at_the_window's_ends": [2.68, 3.8]}, "HSE06": {"crystal's_gap": 3.21, "in_the_perfect_crystal": {"+3/+1": 0.42, "+1/0": 3.1}, "window": [1.6, 2.8], "at_the_core": {"+1/0": 1.94, "0/−1": 2.06}, "binding_eV_with_the_Fermi_level_at_the_window's_ends": [2.58, 4.18]}}, "by_place": {"about": "r²SCAN's binding at each unlike place that it relaxed, with the charge +1 there and in the perfect crystal.", "columns": ["x from the core's middle (Å)", "y", "the clean site's volume (% over the crystal's)", "nearest atoms", "binding (eV)"], "rows": [[-0.7, -0.1, -3.5, "3 Ga + 1 N at 1.45–2.11 Å from the defect's middle", 2.68], [-0.7, -0.1, -3.5, "1 N at 1.77 Å from the defect's middle", 2.15], [1.5, -1.8, -7.0, "4 Ga at 1.67–2.01 Å from the defect's middle", 1.39], [-2.4, 1.2, -1.3, "4 Ga at 1.59–2.15 Å from the defect's middle", 1.16], [-11.9, 1.6, -0.3, "4 Ga at 1.94–1.99 Å from the defect's middle", 0.03, "between the dislocations"]]}, "structures_in_r²SCAN": {"about": "Of the main states. Atoms are given in Å from the middle of the defect, with z along the line, and at the core y normal to {1-100}. The crystal's nearest neighbours are 1.95 Å apart.", "clean_core": {"period_ang": 5.18, "in_5.18_ang_of_line": {"rings_of_3_4_5_or_7_atoms": {"4": 1, "5": 2, "7": 2}, "atoms_without_their_four_usual_neighbours": {"Ga bonded to 1 Ga and 3 N": 2, "N bonded to 3 Ga and 1 N": 2}}, "shortest_and_longest_bonds_ang": {"Ga–N": [1.87, 2.1], "Ga–Ga": [2.23, 2.23], "N–N": [1.57, 1.57]}, "least_and_greatest_bond_angle_deg": [81, 135]}, "at_the_core": {"ang_from_the_core's_middle": 0.7, "side": "level with its middle", "clean_site's_Voronoi_volume_percent_over_the_crystal's": -3.5, "clean_site's_neighbours": {"Ga": 3, "N": 1}, "electron's_potential_energy_at_the_clean_site_over_the_far_atoms'_eV": -0.88, "nearest_atoms": "3 Ga + 1 N at 1.45–2.11 Å from the defect's middle", "ang_off_its_site": 0.03, "host_atoms_that_moved_over_0.3_bonds": 1, "moment_added_to_the_cell_muB": 0.0, "charge_correction_eV": 0.06, "atoms": ["Ga -0.56 -0.12 -1.33", "N 1.80 0.04 -0.10", "Ga -0.69 -1.76 0.68", "Ga -1.60 1.19 0.68", "Ga 2.17 -1.70 0.65", "N 0.75 -2.79 0.00", "Ga 2.19 -0.09 -1.88", "N -0.62 -1.67 -2.50", "N -1.44 1.20 -2.45", "N -0.68 -1.72 2.58", "N -1.04 3.00 0.09", "Ga -0.33 0.10 3.18", "N -3.28 0.38 0.04", "N -1.68 1.27 2.60", "Ga 3.08 1.28 0.62", "N -2.23 -2.64 0.03", "Ga 0.79 -2.81 -1.91"]}, "in_the_perfect_crystal": {"nearest_atoms": "4 Ga at 1.96–1.98 Å from the defect's middle", "ang_off_its_site": 0.0, "host_atoms_that_moved_over_0.3_bonds": 0, "moment_added_to_the_cell_muB": 0.0, "charge_correction_eV": 0.06, "atoms": ["Ga -1.60 0.92 0.65", "Ga 0.00 -1.85 0.65", "Ga 1.60 0.93 0.65", "Ga 0.00 0.00 -1.98", "N 1.59 0.92 -2.57", "N 0.00 -1.83 -2.57", "N -1.59 0.92 -2.57", "N -1.58 2.74 0.00", "N 1.58 -2.74 0.00", "N -3.16 0.00 0.00", "N 3.16 0.00 0.00", "N 1.58 2.74 0.00", "N -1.58 -2.74 0.00", "N -1.58 0.91 2.59", "N 0.00 -1.82 2.59", "N 1.58 0.91 2.59", "Ga 0.00 0.00 3.25"]}}, "run_times": ["r²SCAN relaxation of the host alone in the dipole's cell, with a search for lower electronic states, in our DFT code (680 atoms): 716 s on 32 vCPUs (AMD EPYC).", "a search of a defect's sites and shapes, with the learned potential PET-MAD, 2 runs (672 to 680 atoms): 252 to 335 s each on 16 vCPUs (AMD EPYC).", "r²SCAN relaxation of the defect in the dipole's cell, with a search for lower electronic states, in our DFT code, 12 runs (679 atoms): 1,026 to 12,670 s each on 32 vCPUs (AMD EPYC, Intel Xeon).", "relaxations with a learned potential, and not DFT, 16 runs (671 to 679 atoms): 5 to 16 s each on one shared H100.", "r²SCAN relaxation of the defect in the dipole's cell, with a search for lower electronic states, in our DFT code (679 atoms): 875 s on one H100.", "HSE06 single point of the defect in the dipole's cell, with a search for lower electronic states, in our DFT code, 3 runs (679 atoms): 86 to 91 s each on one H100.", "HSE06 single point of the host alone in the dipole's cell, with a search for lower electronic states, in our DFT code (680 atoms): 82 s on one H200.", "r²SCAN relaxation of carriers that the clean core traps, in the dipole's cell, with a search for lower electronic states, in our DFT code, 8 runs (680 atoms): 849 to 7,930 s each on 32 vCPUs (AMD EPYC, Intel Xeon).", "HSE06 single point of carriers that the clean core traps, in the dipole's cell, with a search for lower electronic states, in our DFT code (680 atoms): 81 s on one H200.", "HSE06 single point of carriers that the clean core traps, in the dipole's cell, with a search for lower electronic states, in our DFT code, which lacked memory, which ended unfinished, 2 runs: 1,115 to 1,373 s each on 60 vCPUs (Intel Xeon).", "HSE06 single point of carriers that the clean core traps, in the dipole's cell, with a search for lower electronic states, in our DFT code (680 atoms): 106 s on one H100.", "HSE06 single point of carriers that the clean core traps, in the dipole's cell, with a search for lower electronic states, in our DFT code (680 atoms): 3,462 s on 32 vCPUs (Intel Xeon).", "dielectric-dependent r²SCAN hybrid single point of the defect in the dipole's cell, with a search for lower electronic states, in our DFT code (679 atoms): 108 s on one H100.", "dielectric-dependent r²SCAN hybrid single point of the host alone in the dipole's cell, with a search for lower electronic states, in our DFT code (680 atoms): 101 s on one H200.", "r²SCAN relaxation of the host alone in the perfect supercell, with a search for lower electronic states, in our DFT code (672 atoms): 531 s on 32 vCPUs (AMD EPYC).", "r²SCAN relaxation of the defect in the perfect supercell, with a search for lower electronic states, in our DFT code, 4 runs (671 atoms): 1,043 to 4,615 s each on 32 vCPUs (AMD EPYC, Intel Xeon).", "HSE06 single point of the defect in the perfect supercell, with a search for lower electronic states, in our DFT code, 3 runs (671 atoms): 79 to 83 s each on one H200.", "HSE06 single point of the host alone in the perfect supercell, with a search for lower electronic states, in our DFT code (672 atoms): 81 s on one H100.", "dielectric-dependent r²SCAN hybrid single point of the defect in the perfect supercell, with a search for lower electronic states, in our DFT code (671 atoms): 101 s on one H200.", "dielectric-dependent r²SCAN hybrid single point of the host alone in the perfect supercell, with a search for lower electronic states, in our DFT code (672 atoms): 99 s on one H200."]}